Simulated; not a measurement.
{"formula": "RbKRh2O4", "space_group": "P-6m2", "property": "refractive index and optical absorption", "method": {"name": "r²SCAN by independent particles, moved to HSE06's gap, without excitons, local fields, phonons or spin–orbit coupling", "program": "dft", "known_error": "In our tests on 54 crystals with direct gaps over 1.2 eV, it missed the refractive index measured below the gap by 3% on average, while Abbe numbers were about a quarter too high, and absorption near the edge was often only half the measured."}, "notes": ["If this gap lies between the filled and the empty d levels of Rh, excitations within that shell can absorb light far below it.", "The onsets share the error of HSE06's gap. In our tests on 13 compounds of Ru, Rh or Os without moments, to which it gave under 2.3 eV, HSE06's gap was always wider than the measured one, by 0.35 eV on average.", "Coordinates of k are in the reciprocal axes of the conventional cell.", "The remaining notes are on the crystal's structure and ground state.", "In our tests on compounds of Rh, Ir, Pd, Pt or Au with oxygen or a halogen, the gap in r²SCAN was typically 30 to 50% narrower than HSE06's, which may itself be too wide."], "structure": {"cell": {"a": 3.214, "c": 11.641}, "sites": [["Rb", "1a", 0, 0, 0], ["K", "1d", "1/3", "2/3", 0.5], ["Rh", "2i", "2/3", "1/3", 0.2566], ["O", "2g", 0, 0, 0.3389], ["O", "2h", "1/3", "2/3", 0.1748]], "relaxed_in": "r²SCAN", "starting_structure": "a calculated one from the Open Quantum Materials Database"}, "values": {"refractive_index_at_long_wavelengths": 2.31, "electronic_permittivity": 5.34, "refractive_index_at_589_nm": 2.42, "refractive_index_at_589_nm_by_polarisation": {"across c": 2.55, "along c": 2.13}, "birefringence_at_long_wavelengths": 0.341, "birefringence_at_589_nm": 0.418, "abbe_number": 15, "onset_of_direct_absorption_at_1_per_μm_eV": 3.57, "onset_above_band_gap_eV": 0.38, "onset_of_direct_absorption_at_10_per_μm_eV": 3.68, "direct_absorption_at_589_nm_per_μm": 0, "efficiency_of_an_ideal_solar_cell_0.5_μm_thick_by_direct_absorption_percent": 0.9}, "ground_state": {"method": "r²SCAN", "program": "dft", "energy_above_hull_meV_per_atom": 4, "magnetic_order": "none"}, "notes_on_the_results": {"notes": ["Every transition is moved up by 1.45 eV, which makes the least direct gap 3.50 eV, as in HSE06. The band gap in HSE06 is 3.19 eV, and without phonons nothing is absorbed between the two.", "The transition across r²SCAN's least direct gap, at a point near k = (0.24, 0, 0), is weak: its Kane energy 2|p|²/m is 0.01 eV, as a mean over polarisations (0.00 across c and 0.04 along c). The first transition at that point whose mean Kane energy is 1 eV or more lies 2.36 eV higher.", "The polarisations' onsets lie close together: their spread, from where one reaches 1 per μm to where all do, is 0.01 eV.", "Up to 10 eV, the mean ε₂, smoothed by 0.1 eV, has 7 peaks, of which the lowest in energy and the most prominent are 4.7 at 3.8 eV, 5.5 at 4.5 eV, 9.0 at 6.1 eV and 8.8 at 7.1 eV.", "Sunlight (AM1.5G) offers 1.1 mA/cm² above the band gap of 3.19 eV, of which a film 500 nm thick on a mirror, with no reflection at its front, absorbs 0.4 by direct transitions. With only the radiative loss of a perfect absorber with that gap, a film's efficiency would be 0.9%. With so indirect a gap a real film also absorbs with a phonon's help, as silicon does, and could be far more efficient."]}, "run_times": {"this_property": ["HSE06 single point with band energies (8 atoms, 98 k-points, bands at 9 k-points): 23 s on 16 vCPUs (Intel Xeon).", "r²SCAN single point with independent-particle optics (8 atoms, 243 k-points, 72 bands, k·p interpolation between the k-points): 44 s on 4 vCPUs (Intel Xeon).", "r²SCAN single point with independent-particle optics (8 atoms, 243 k-points, 1 k-point for the optics, 22 empty bands): 18 s on 4 vCPUs (Intel Xeon).", "Together these used 10 vCPU-minutes."]}}